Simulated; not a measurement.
{"material": "amorphous Hf₂Si₂O₅N₂", "defect": "N vacancy", "method": "These results are calculated by density functional theory, in the hybrid HSE06 unless a key names another functional. The film is modelled by 6 periodic cells, with no surface, which were chosen from 12 for a low energy, a wide gap and few dangling bonds. First the learned potential PET-MAD-S 1.6 quenched them from the melt at about 70 K/ps, with springs to keep hot anions from pairing. r²SCAN then aged each by keeping whichever of over 100 local disturbances lowered it, and r²SCAN+rVV10 relaxed it to zero stress. Plain r²SCAN then relaxed its atoms once more. Each site is a random N atom of a cell. The film only relaxes about the defect, and isn't melted or annealed with it. The search can move the defect by a bond or more, and to another place at each charge. Our plane-wave PAW DFT code relaxed each charge at fixed volume and spin, first in r²SCAN (500 eV) from distorted starts and from the neighbouring charges' structures, and then in HSE06 (450 eV) from the best of those, at Γ. Spin–orbit coupling and zero-point motion are left out. Charged cells have Kumagai and Oba's correction, and vertical levels that of Gake et al., both in our own code, with the film's dielectric constants from perturbation theory in r²SCAN, at Γ in one to three of its cells. A carrier that is trapped away from the defect gets a point charge of its own, even in a neutral cell. Where such a neutral has one pair and no spin, the defect's point charge is shifted by the dipole of the ions' moves. With a distant carrier the correction is rough, and can be off by more than the error stated below.", "known_error": "In our tests, mostly on vacancies, H and main-group guests in oxides and nitrides, a site's thermodynamic level in HSE06 moved by 0.05 eV in VASP at the same structures (root mean square), by 0.2 in a cell four times as large, and by 0.2 with 60% more starts, which moved a mean of six sites by 0.1. Most hardly moved, and a few by 1 eV or more. Those starts moved HSE06's vertical levels by 0.4 eV, and formation energies in both HSE06 and r²SCAN by 0.2, apart from two sites in Si₃N₄. Where we compared them, HSE06's gaps of such cells lay from about 1.5 eV under measured ones (SiO₂ and AlN) to about 1 over (Nb₂O₅), so whether a level near an edge is in a real film's gap isn't settled.", "check_against_measurements": "We found no measured level of an identified defect in an amorphous nitride. In HSE06, eleven vertical levels in amorphous oxides were 0.9 eV from measured absorption, photoemission and detrapping energies (root mean square), which misses our bar of 0.6, though an absorption also has the attraction that these leave out. The error in a change was 1.2 eV, against 2.1 for predicting none. HSE06's thermodynamic levels in two silicate glasses failed against redox potentials in melts: under 80% of pairs were in order, and changes were worse than predicting none. A melt compensates each charge and these cells don't, and the errors follow the defect's charge, by about 1 eV for each unit.", "definitions": "A level is the Fermi level at which two relaxed charges are equal in energy, whatever barrier lies between them. A vertical level keeps the atoms of its first charge, and has no attraction between electron and hole. Each method's edges are its own highest filled and lowest empty levels of the same cell with nothing added. They can be tail states, and they and the film's own traps can lie on the miscoordinated atoms that a fast quench leaves. U is the level at which a charge gains an electron less that at which it loses one. It is given only at sites where every carrier is on or beside the defect, so its mean needn't be the difference of the mean levels. A carrier counts as spread if under about half of it lies in a sphere of 15 atoms' volume. So small a cell can't hold a shallow, hydrogen-like state. A state with no unpaired electron is spin-restricted. Some vertical levels' final states were also tried with two unpaired electrons, of parallel or opposed spins, and the lowest that is on or beside the defect counts. Each method has its own state of each charge, which is the lowest that it found before any correction, except that one with a spread carrier has to be 0.7 eV lower to count, and one with a carrier trapped elsewhere 0.5 eV. Charges that weren't tried can be lower, as the film itself can trap further carriers. A bond is any contact within 0.45 Å of the covalent radii's sum that no third atom bridges at over 80°. But two cations, or two anions, that have two N or O neighbours in common count as bonded only if they share a filled orbital near the gap. Formation energies have the Fermi level at the method's own valence edge, and exchange atoms with N₂ molecules. They leave out what the glass itself gained, where undoing the defect shows a gain. That as first relaxed is of the vacancy where it was made, with no search. An atom's spin or share is that in its Voronoi cell. Where a state lists contacts between the film's cations, two that have an N or O neighbour in common appear only if they share a filled orbital near the gap. A real bond can be missing from that list.", "charges_tried": ["+3", "+2", "+1", "0", "−1"], "site": "4 of 6", "place_angstrom": [2.34, 0.2, 10.92], "bonds_of_the_N_that_was_there_in_r2scan": "Si at 1.66, Si at 1.68, Hf at 2.27 Å", "the_host_cells_atoms_by_number_of_bonds_in_r2scan": {"Hf": {"5": 7, "6": 10, "7": 2, "9": 1}, "N": {"3": 12, "4": 8}, "O": {"2": 21, "3": 29}, "Si": {"4": 19, "5": 1}}, "structure_before_relaxing_made_from_the_r2scan_host": {"lattice_angstrom": [[10.876, -0.064, -0.208], [-0.064, 11.077, -0.252], [-0.207, -0.256, 11.695]], "positions_angstrom": {"Hf1": [4.78, 10.76, 4.33], "Hf2": [4.6, 4.97, 7.13], "Hf3": [8.33, 6.34, 6.22], "Hf4": [5.16, 3.08, 9.85], "Hf5": [0.09, 10.51, 6.63], "Hf6": [8.18, 7.62, 2.85], "Hf7": [7.34, 10.61, 2.22], "Hf8": [6.65, -0.38, 10.93], "Hf9": [1.3, 1.28, 0.93], "Hf10": [2.22, 3.99, 10.44], "Hf11": [4.92, 8.63, 1.07], "Hf12": [3.78, 6.69, 9.64], "Hf13": [10.32, 2.46, 8.62], "Hf14": [0.69, 7.73, 10.58], "Hf15": [10.52, 0.1, 3.29], "Hf16": [7.01, 2.77, 0.82], "Hf17": [1.5, 6.82, 6.31], "Hf18": [8.03, 11.08, 7.68], "Hf19": [4.77, 5.28, 1.6], "Hf20": [4.99, 7.99, 6.64], "N21": [1.23, 8.74, 6.93], "N22": [5.94, 4.15, 11.49], "N23": [5.22, 6.91, -0.14], "N24": [10.38, 5.94, 6.03], "N25": [1.42, 2.44, 9.31], "N26": [2.92, 3.88, 3.04], "N27": [2.6, 6.42, 4.58], "N28": [2.5, 8.68, 9.62], "N29": [9.64, 3.83, 10.02], "N30": [3.97, 4.68, 9.17], "N31": [8.99, 10.16, 6.06], "N32": [3.35, 6.75, 7.4], "N33": [7.63, 6.15, 10.36], "N34": [4.21, 8.77, 4.86], "N35": [0.73, 7.76, 0.91], "N36": [2.93, 9.2, 0.6], "N37": [7.1, 5.98, 1.68], "N38": [9.95, 5.52, 0.33], "N39": [0.99, 3.45, 0.55], "O40": [4.41, 1.54, 3.95], "O41": [8.0, 5.79, 4.16], "O42": [3.06, 1.56, 1.74], "O43": [8.05, 7.36, 7.91], "O44": [10.43, 0.84, 11.08], "O45": [8.97, 2.98, 0.71], "O46": [1.92, 6.05, 10.22], "O47": [5.91, 6.26, 6.28], "O48": [10.16, 6.56, 9.58], "O49": [6.83, 10.48, 4.31], "O50": [2.95, 5.06, 0.72], "O51": [0.26, 1.72, 2.59], "O52": [1.83, -0.13, 8.32], "O53": [3.73, 4.13, 5.65], "O54": [3.91, 1.2, 8.81], "O55": [4.19, 7.27, 2.45], "O56": [6.6, 0.81, 1.16], "O57": [8.64, 1.17, 3.49], "O58": [5.48, 5.11, 3.51], "O59": [5.2, 10.19, 2.43], "O60": [0.64, 0.15, 5.17], "O61": [4.99, 0.52, 6.43], "O62": [2.11, 8.69, 3.16], "O63": [3.95, 9.69, 7.68], "O64": [9.67, 3.47, 4.57], "O65": [7.55, 3.47, 2.97], "O66": [4.72, 9.78, 11.01], "O67": [9.97, 7.06, 2.67], "O68": [0.77, 10.41, 1.72], "O69": [10.16, 0.51, 8.09], "O70": [6.14, -0.03, 8.81], "O71": [5.58, 7.3, 8.75], "O72": [7.81, 8.03, 4.84], "O73": [7.32, 2.53, 5.41], "O74": [7.0, 8.71, 1.55], "O75": [5.14, 3.16, 1.84], "O76": [10.6, 3.35, 6.96], "O77": [6.58, 9.43, 6.66], "O78": [10.43, 9.32, 10.37], "O79": [1.26, 4.31, 5.27], "O80": [3.6, 2.69, 10.92], "O81": [8.03, 4.54, 6.93], "O82": [9.02, 9.62, 2.91], "O83": [6.49, 1.7, 10.66], "O84": [7.12, 8.82, 10.09], "O85": [5.87, 3.34, 7.69], "O86": [8.47, -0.17, 9.84], "O87": [0.91, 5.44, 2.44], "O88": [8.6, 10.68, 0.28], "O89": [8.11, 2.01, 7.83], "Si90": [10.18, 3.81, 0.02], "Si91": [-0.07, 6.49, 1.67], "Si92": [9.51, 10.56, 10.77], "Si93": [2.67, 4.69, 4.55], "Si94": [1.86, 4.35, 1.74], "Si95": [8.36, 2.63, 4.15], "Si96": [4.78, 0.11, 7.95], "Si97": [7.03, 5.05, 3.13], "Si98": [7.62, 9.53, 5.4], "Si99": [3.04, 9.82, 10.88], "Si100": [2.33, 9.36, 8.07], "Si101": [9.25, 5.5, 10.38], "Si102": [1.62, 9.0, 1.64], "Si103": [3.32, 7.76, 3.81], "Si104": [7.16, 7.45, 9.27], "Si105": [10.62, 4.28, 5.64], "Si106": [7.31, 3.11, 6.94], "Si107": [6.72, 6.01, -0.08], "Si108": [2.34, 1.04, 9.47], "Si109": [3.94, 2.45, 2.72]}}, "gap_in_hse06_ev": 4.31, "gap_in_r2scan_ev": 3.32, "levels": [{"charges": "+3/+2", "above_valence_edge_in_hse06_ev": 2.46, "below_conduction_edge_in_hse06_ev": 1.85, "above_valence_edge_in_r2scan_ev": 1.78}, {"charges": "+2/+1", "above_valence_edge_in_hse06_ev": 2.78, "below_conduction_edge_in_hse06_ev": 1.53, "above_valence_edge_in_r2scan_ev": 2.15}, {"charges": "+1/0", "above_valence_edge_in_hse06_ev": 3.37, "below_conduction_edge_in_hse06_ev": 0.94, "above_valence_edge_in_r2scan_ev": 2.58}, {"charges": "0/−1", "above_valence_edge_in_hse06_ev": 3.38, "below_conduction_edge_in_hse06_ev": 0.94, "above_valence_edge_in_r2scan_ev": 2.61}], "vertical_levels": [{"from_charge": "+3", "to_charge": "+2", "above_valence_edge_in_hse06_ev": 3.46, "below_conduction_edge_in_hse06_ev": 0.85}, {"from_charge": "+2", "to_charge": "+3", "above_valence_edge_in_hse06_ev": 0.99, "below_conduction_edge_in_hse06_ev": 3.32}, {"from_charge": "+2", "to_charge": "+1", "above_valence_edge_in_hse06_ev": 3.59, "below_conduction_edge_in_hse06_ev": 0.72}, {"from_charge": "+1", "to_charge": "+2", "above_valence_edge_in_hse06_ev": 1.79, "below_conduction_edge_in_hse06_ev": 2.52}, {"from_charge": "0", "to_charge": "+1", "above_valence_edge_in_hse06_ev": 1.68, "below_conduction_edge_in_hse06_ev": 2.63}, {"from_charge": "0", "to_charge": "−1", "above_valence_edge_in_hse06_ev": 4.09, "below_conduction_edge_in_hse06_ev": 0.22}, {"from_charge": "−1", "to_charge": "0", "above_valence_edge_in_hse06_ev": 2.55, "below_conduction_edge_in_hse06_ev": 1.76}], "u_by_charge_in_hse06_ev": {"+2": 0.33, "+1": 0.59, "0": 0.0}, "neutral_formation_energy_as_first_relaxed_in_hse06_ev": 4.12, "neutral_formation_energy_as_first_relaxed_in_r2scan_ev": 4.27, "states_in_hse06": [{"charge": "+3", "unpaired_electrons": 0, "lowest_of_the_charges_tried_at_fermi_levels": "below 2.46 eV", "formation_energy_in_hse06_ev": -5.27, "formation_energy_in_r2scan_ev": -3.07, "correction_included_in_hse06_ev": 0.85, "N_or_O_atoms_that_moved_over_1.2_angstrom_and_may_have_moved_the_defect": 1, "unpaired_electrons_tried_in_either_method": [0], "starts": {"HSE06": 3, "r²SCAN": 13}, "largest_force_ev_per_angstrom": 0.033, "relaxed_positions_of_atoms_that_moved_over_0.15_angstrom": {"Hf4": [5.31, 3.03, 9.57], "Hf5": [0.01, 10.41, 6.84], "Hf6": [8.37, 7.69, 2.97], "Hf8": [6.6, -0.19, 11.01], "Hf9": [1.16, 1.49, 1.31], "Hf10": [1.96, 4.16, 10.38], "Hf14": [0.58, 7.91, 10.44], "Hf15": [10.58, 0.1, 3.55], "Hf16": [6.99, 3.03, 0.74], "Hf18": [8.0, 10.85, 7.97], "Hf19": [4.75, 5.42, 1.71], "N21": [1.22, 8.65, 7.12], "N22": [6.34, 4.12, 10.84], "N25": [1.38, 2.37, 9.51], "N26": [2.98, 4.02, 2.94], "N29": [9.78, 3.99, 9.97], "N30": [3.81, 4.47, 9.31], "N31": [8.92, 10.13, 6.24], "N33": [7.68, 6.46, 10.38], "N35": [0.69, 8.07, 0.76], "N36": [3.05, 9.44, 0.74], "N37": [6.95, 5.48, 1.45], "N38": [10.0, 5.71, 0.26], "N39": [0.91, 3.56, 0.62], "O40": [4.37, 1.54, 3.76], "O41": [8.06, 5.82, 4.01], "O42": [3.09, 1.77, 1.48], "O43": [8.02, 7.26, 7.78], "O44": [10.55, 0.56, 11.46], "O45": [8.98, 3.1, 0.62], "O48": [10.16, 6.66, 9.42], "O50": [3.13, 4.78, 0.48], "O51": [0.31, 1.84, 2.98], "O54": [3.81, 1.3, 8.71], "O56": [6.95, 0.99, 1.2], "O59": [5.36, 10.29, 2.33], "O60": [0.64, 0.08, 5.43], "O61": [4.86, 0.54, 6.35], "O66": [4.86, 9.69, 11.03], "O67": [10.13, 7.08, 2.65], "O68": [0.85, 10.56, 1.96], "O69": [10.13, 0.44, 8.3], "O70": [6.09, 0.25, 8.77], "O74": [7.03, 8.55, 1.74], "O75": [5.16, 3.3, 1.73], "O76": [10.74, 3.26, 6.95], "O78": [10.21, 9.39, 10.04], "O79": [1.2, 4.23, 5.07], "O80": [2.69, 0.21, 10.8], "O83": [5.76, 1.64, 10.92], "O84": [7.38, 9.23, 9.4], "O86": [8.41, 0.4, 10.17], "O87": [1.27, 5.81, 2.12], "O88": [8.48, 10.33, 0.24], "Si90": [10.16, 4.0, 0.01], "Si91": [0.05, 6.71, 1.54], "Si94": [1.95, 4.46, 1.62], "Si99": [3.19, 9.8, 10.93], "Si101": [9.26, 5.67, 10.31], "Si102": [1.66, 9.16, 1.66], "Si104": [7.2, 7.61, 9.14], "Si107": [6.72, 5.96, -0.26], "Si109": [3.97, 2.54, 2.58]}}, {"charge": "+2", "unpaired_electrons": 1, "carriers": "on or beside the defect", "lowest_of_the_charges_tried_at_fermi_levels": "above 2.46 eV and below 2.78 eV", "formation_energy_in_hse06_ev": -2.81, "formation_energy_in_r2scan_ev": -1.29, "correction_included_in_hse06_ev": 0.36, "N_or_O_atoms_that_moved_over_1.2_angstrom_and_may_have_moved_the_defect": 1, "atoms_with_most_spin": [{"atom": "Hf4", "spin": 0.33, "from_where_the_vacancy_was_made_angstrom": 4.3, "bonds": "O at 2.02, N at 2.02, N at 2.11, O at 2.13, O at 2.44 Å"}, {"atom": "Hf10", "spin": 0.31, "from_where_the_vacancy_was_made_angstrom": 3.9, "bonds": "O at 2.06, N at 2.07, O at 2.08, N at 2.15, N at 2.59 Å"}], "other_minima": [{"uncorrected_energy_over_this_in_hse06_ev": 0.22, "unpaired_electrons": 1, "carriers": "some trapped elsewhere in the film"}, {"uncorrected_energy_over_this_in_hse06_ev": 1.79, "unpaired_electrons": 1}], "unpaired_electrons_tried_in_either_method": [1], "starts": {"HSE06": 7, "r²SCAN": 38}, "largest_force_ev_per_angstrom": 0.018, "relaxed_positions_of_atoms_that_moved_over_0.15_angstrom": {"Hf4": [5.23, 3.08, 9.68], "Hf5": [0.03, 10.43, 6.79], "Hf9": [1.17, 1.46, 1.28], "Hf14": [0.62, 7.82, 10.45], "Hf15": [10.52, 0.06, 3.5], "Hf18": [8.02, 10.84, 7.92], "Hf19": [4.77, 5.4, 1.69], "N21": [1.22, 8.69, 7.08], "N22": [6.13, 4.15, 11.13], "N25": [1.39, 2.39, 9.46], "N26": [2.97, 4.0, 2.96], "N33": [7.66, 6.39, 10.37], "N35": [0.69, 8.0, 0.78], "N36": [3.0, 9.43, 0.7], "N37": [7.03, 5.8, 1.6], "N38": [9.99, 5.65, 0.25], "O40": [4.35, 1.54, 3.81], "O42": [3.1, 1.75, 1.52], "O43": [8.06, 7.25, 7.79], "O44": [10.61, 0.58, 11.37], "O50": [3.12, 4.84, 0.54], "O51": [0.26, 1.79, 2.92], "O56": [6.87, 0.89, 1.21], "O60": [0.64, 0.08, 5.35], "O68": [0.8, 10.52, 1.91], "O69": [10.15, 0.44, 8.25], "O70": [6.12, 0.14, 8.78], "O76": [10.73, 3.25, 6.95], "O78": [10.28, 9.34, 10.07], "O79": [1.18, 4.18, 5.04], "O80": [2.68, 0.23, 10.8], "O83": [6.01, 1.62, 10.83], "O84": [7.42, 9.18, 9.44], "O86": [8.46, 0.35, 10.11], "O87": [1.18, 5.74, 2.19], "O88": [8.55, 10.38, 0.23], "Si91": [0.01, 6.65, 1.55], "Si94": [1.93, 4.44, 1.63], "Si104": [7.22, 7.58, 9.14]}}, {"charge": "+1", "unpaired_electrons": 0, "carriers": "on or beside the defect", "lowest_of_the_charges_tried_at_fermi_levels": "above 2.78 eV and below 3.37 eV", "formation_energy_in_hse06_ev": -0.03, "formation_energy_in_r2scan_ev": 0.86, "correction_included_in_hse06_ev": 0.07, "N_or_O_atoms_that_moved_over_1.2_angstrom_and_may_have_moved_the_defect": 1, "other_minima": [{"uncorrected_energy_over_this_in_hse06_ev": 0.05, "unpaired_electrons": 0}, {"uncorrected_energy_over_this_in_hse06_ev": 0.41, "unpaired_electrons": 0}], "unpaired_electrons_tried_in_either_method": [0, 2], "starts": {"HSE06": 5, "r²SCAN": 50}, "largest_force_ev_per_angstrom": 0.011, "relaxed_positions_of_atoms_that_moved_over_0.15_angstrom": {"Hf5": [0.06, 10.48, 6.8], "Hf9": [1.16, 1.44, 1.29], "Hf15": [10.5, 0.05, 3.51], "Hf18": [8.03, 10.84, 7.92], "N25": [1.35, 2.41, 9.45], "N33": [7.64, 6.34, 10.37], "N35": [0.7, 7.96, 0.81], "N36": [2.98, 9.42, 0.7], "O42": [3.07, 1.68, 1.58], "O43": [8.08, 7.24, 7.81], "O44": [10.62, 0.55, 11.37], "O50": [3.06, 4.89, 0.57], "O51": [0.22, 1.78, 2.92], "O56": [6.82, 0.86, 1.21], "O60": [0.66, 0.1, 5.34], "O68": [0.78, 10.5, 1.93], "O69": [10.15, 0.45, 8.26], "O71": [5.61, 7.45, 8.79], "O76": [10.72, 3.25, 6.95], "O78": [10.29, 9.31, 10.1], "O79": [1.17, 4.16, 5.03], "O80": [2.7, 0.25, 10.81], "O83": [6.15, 1.66, 10.79], "O84": [7.44, 9.15, 9.49], "O86": [8.48, 0.32, 10.1], "O87": [1.12, 5.69, 2.25], "O88": [8.55, 10.4, 0.24], "Si91": [-0.01, 6.63, 1.57], "Si104": [7.22, 7.57, 9.15]}}, {"charge": "0", "unpaired_electrons": 1, "carriers": "on or beside the defect", "lowest_of_the_charges_tried_at_fermi_levels": "above 3.37 eV and below 3.38 eV", "formation_energy_in_hse06_ev": 3.34, "formation_energy_in_r2scan_ev": 3.44, "N_or_O_atoms_that_moved_over_1.2_angstrom_and_may_have_moved_the_defect": 1, "shortest_new_or_shortened_unbridged_contacts_between_the_films_cations": ["Hf8–Si99 at 3.07 Å"], "atoms_with_most_spin": [{"atom": "Hf10", "spin": 0.33, "from_where_the_vacancy_was_made_angstrom": 3.9, "bonds": "O at 2.06, N at 2.07, O at 2.09, N at 2.17, N at 2.44 Å"}, {"atom": "Hf4", "spin": 0.28, "from_where_the_vacancy_was_made_angstrom": 4.2, "bonds": "N at 1.97, O at 1.99, N at 2.12, O at 2.14, O at 2.41 Å"}], "other_minima": [{"uncorrected_energy_over_this_in_hse06_ev": -0.1, "unpaired_electrons": 1, "carriers": "some trapped elsewhere in the film"}, {"uncorrected_energy_over_this_in_hse06_ev": 0.07, "unpaired_electrons": 1, "carriers": "some trapped elsewhere in the film"}, {"uncorrected_energy_over_this_in_hse06_ev": 0.78, "unpaired_electrons": 1}, {"uncorrected_energy_over_this_in_hse06_ev": 1.49, "unpaired_electrons": 1}], "unpaired_electrons_tried_in_either_method": [1], "starts": {"HSE06": 8, "r²SCAN": 50}, "largest_force_ev_per_angstrom": 0.032, "relaxed_positions_of_atoms_that_moved_over_0.15_angstrom": {"Hf3": [8.36, 6.13, 6.24], "Hf4": [5.15, 2.99, 9.65], "Hf6": [8.48, 7.64, 3.2], "Hf7": [7.46, 10.44, 2.09], "Hf8": [6.31, -0.24, 10.99], "Hf9": [1.3, 1.44, 1.04], "Hf11": [5.16, 8.61, 1.1], "Hf14": [0.62, 7.93, 10.48], "Hf16": [7.0, 2.97, 0.76], "Hf18": [8.04, 10.78, 8.12], "Hf19": [4.8, 5.4, 1.75], "N22": [6.33, 4.03, 10.84], "N23": [5.25, 6.76, -0.08], "N24": [10.44, 5.78, 6.1], "N29": [9.71, 3.98, 9.98], "N31": [8.89, 10.11, 6.35], "N33": [7.7, 6.41, 10.42], "N35": [0.85, 8.01, 0.8], "N36": [3.23, 9.36, 0.58], "N37": [6.99, 5.34, 1.44], "N38": [10.07, 5.71, 0.27], "O40": [4.34, 1.49, 3.79], "O42": [3.16, 1.82, 1.45], "O43": [8.04, 7.14, 7.85], "O44": [10.59, 0.89, 11.1], "O45": [9.01, 3.13, 0.65], "O48": [10.18, 6.69, 9.47], "O50": [3.21, 4.79, 0.55], "O51": [0.34, 1.82, 2.66], "O56": [7.03, 0.94, 1.14], "O58": [5.59, 5.18, 3.6], "O59": [5.33, 10.26, 2.37], "O60": [0.42, 0.09, 5.18], "O64": [9.62, 3.36, 4.66], "O65": [7.54, 3.34, 3.08], "O66": [6.49, 9.32, 11.95], "O67": [10.23, 7.06, 2.67], "O68": [1.08, 10.58, 1.72], "O69": [10.11, 0.41, 8.35], "O70": [6.07, 0.2, 8.79], "O72": [7.95, 7.96, 5.14], "O73": [7.34, 2.29, 5.5], "O74": [6.95, 8.25, 2.23], "O76": [10.7, 3.17, 6.98], "O77": [6.45, 9.39, 6.73], "O78": [10.26, 9.45, 10.34], "O79": [1.2, 4.18, 5.09], "O80": [2.45, 0.21, 10.82], "O81": [8.02, 4.34, 6.94], "O82": [9.09, 9.55, 3.15], "O83": [5.54, 1.61, 11.03], "O84": [7.42, 9.16, 9.35], "O86": [8.28, 0.22, 10.44], "O87": [1.29, 5.72, 2.18], "O88": [9.29, 10.72, 0.89], "O89": [8.08, 1.89, 8.02], "Si90": [10.2, 3.99, 0.01], "Si91": [0.13, 6.68, 1.56], "Si92": [9.52, 10.72, 11.03], "Si94": [2.0, 4.42, 1.62], "Si95": [8.35, 2.47, 4.22], "Si98": [7.58, 9.5, 5.56], "Si99": [3.34, 9.86, 10.77], "Si101": [9.29, 5.67, 10.34], "Si102": [1.85, 9.14, 1.56], "Si104": [7.21, 7.55, 9.17], "Si105": [10.66, 4.12, 5.67], "Si106": [7.32, 2.91, 7.01], "Si107": [6.74, 5.86, -0.25]}}, {"charge": "−1", "unpaired_electrons": 0, "carriers": "on or beside the defect", "lowest_of_the_charges_tried_at_fermi_levels": "above 3.38 eV", "formation_energy_in_hse06_ev": 6.72, "formation_energy_in_r2scan_ev": 6.05, "correction_included_in_hse06_ev": 0.13, "N_or_O_atoms_that_moved_over_1.2_angstrom_and_may_have_moved_the_defect": 1, "shortest_new_or_shortened_unbridged_contacts_between_the_films_cations": ["Hf8–Si99 at 3.08 Å"], "other_minima": [{"uncorrected_energy_over_this_in_hse06_ev": -0.14, "unpaired_electrons": 0, "carriers": "some trapped elsewhere in the film"}, {"uncorrected_energy_over_this_in_hse06_ev": 0.25, "unpaired_electrons": 0}], "unpaired_electrons_tried_in_either_method": [0], "starts": {"HSE06": 4, "r²SCAN": 32}, "largest_force_ev_per_angstrom": 0.021, "relaxed_positions_of_atoms_that_moved_over_0.15_angstrom": {"Hf3": [8.35, 6.11, 6.25], "Hf4": [5.07, 2.96, 9.67], "Hf6": [8.45, 7.63, 3.21], "Hf7": [7.45, 10.43, 2.09], "Hf8": [6.32, -0.25, 11.0], "Hf9": [1.29, 1.43, 1.05], "Hf11": [5.14, 8.6, 1.09], "Hf14": [0.65, 7.87, 10.5], "Hf16": [6.99, 2.97, 0.75], "Hf18": [8.04, 10.77, 8.13], "Hf19": [4.79, 5.39, 1.73], "N22": [6.26, 4.02, 10.88], "N23": [5.24, 6.77, -0.08], "N24": [10.43, 5.78, 6.09], "N31": [8.9, 10.11, 6.36], "N33": [7.68, 6.39, 10.42], "N35": [0.85, 7.97, 0.82], "N36": [3.2, 9.36, 0.58], "N37": [6.98, 5.35, 1.45], "N38": [10.06, 5.69, 0.27], "O42": [3.16, 1.78, 1.49], "O43": [8.06, 7.12, 7.86], "O44": [10.6, 0.84, 11.12], "O49": [6.87, 10.33, 4.36], "O50": [3.17, 4.83, 0.57], "O56": [7.03, 0.92, 1.16], "O60": [0.41, 0.09, 5.19], "O64": [9.59, 3.37, 4.66], "O65": [7.52, 3.33, 3.08], "O66": [6.49, 9.3, 11.96], "O67": [10.18, 7.05, 2.65], "O68": [1.05, 10.56, 1.74], "O69": [10.1, 0.42, 8.37], "O70": [6.07, 0.16, 8.81], "O71": [5.59, 7.42, 8.84], "O72": [7.95, 7.95, 5.15], "O73": [7.32, 2.28, 5.49], "O74": [6.91, 8.24, 2.25], "O76": [10.69, 3.16, 6.96], "O77": [6.46, 9.38, 6.74], "O78": [10.27, 9.4, 10.36], "O79": [1.16, 4.16, 5.04], "O80": [2.47, 0.21, 10.83], "O81": [8.01, 4.32, 6.95], "O82": [9.08, 9.53, 3.16], "O83": [5.55, 1.58, 11.04], "O84": [7.45, 9.14, 9.36], "O85": [5.78, 3.22, 7.59], "O86": [8.29, 0.19, 10.45], "O87": [1.23, 5.68, 2.22], "O88": [9.28, 10.68, 0.9], "O89": [8.06, 1.86, 8.0], "Si90": [10.19, 3.96, 0.0], "Si91": [0.11, 6.66, 1.57], "Si92": [9.53, 10.67, 11.05], "Si94": [1.98, 4.41, 1.63], "Si95": [8.33, 2.46, 4.22], "Si98": [7.59, 9.49, 5.57], "Si99": [3.33, 9.85, 10.78], "Si102": [1.84, 9.13, 1.57], "Si105": [10.65, 4.12, 5.65], "Si106": [7.29, 2.89, 7.01], "Si107": [6.72, 5.85, -0.25]}}]}